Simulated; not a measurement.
{"formula": "Rb3AuSi4", "space_group": "Pmmn", "property": "phonon spectrum", "method": {"name": "harmonic phonons by finite displacements in r²SCAN", "program": "The DFT code for the forces and phonopy 4.13 for the interpolation, with our own scripts for the force constants and sums", "known_error": "In our tests of r²SCAN on insulators without moments, the highest optical frequency at Γ, without any longitudinal shift, was typically 1.3% from the measured one (91 crystals) and the entropy at 298 K 1.2% (62), with nine in ten within about 6 and 4%, but one soft polar mode was 30% too low."}, "notes": ["The force constants are from frozen waves at 8 distinct wavevectors, on a superlattice that is at least 11 Å across.", "The LO–TO splitting is from Born charges and ε∞ found by perturbation theory with r²SCAN.", "The sums over the modes are given whether or not the crystal survives to each temperature, and leave out anharmonicity and thermal expansion.", "An instability between the calculated wavevectors could be missed, as could a weak one to a uniform strain.", "The Debye temperature is that of a Debye spectrum with the same mean frequency, and can lie far from the usual one, which rests on the sound waves.", "The dispersion's lines are in the reciprocal axes of the conventional cell, and run from Γ up to the wave that doubles the primitive cell. A point with * is interpolated, which is least sure for the lowest branches, and can make a real mode imaginary. At ζ = 0 the longitudinal modes have their shift for that direction.", "Wavevectors q are in the reciprocal axes of the conventional cell.", "The values leave out spin–orbit coupling.", "The remaining notes are on the crystal's structure and ground state.", "In an intermetallic compound, boride, carbide or silicide of a transition metal, the gap in r²SCAN can be too wide as well as too narrow."], "values": {"has_imaginary_modes": false, "highest_frequency_cm-1": 468, "optical_frequencies_at_gamma_cm-1": [27, 33, 34, 37, 41, 42, 48, 58, 59, 63, 65, 67, 68, 71, 72, 75, 81, 84, 85, 86, 87, 91, 100, 102, 104, 120, 120, 198, 198, 201, 201, 211, 212, 306, 306, 346, 346, 355, 356, 371, 371, 374, 374, 468, 468], "frequencies_at_zone_boundary_cm-1": {"q = (0, 0, 1/2)": [17, 25, 36, 36, 40, 43, 46, 48, 62, 62, 63, 65, 65, 67, 67, 71, 81, 81, 81, 83, 84, 85, 87, 88, 99, 100, 104, 106, 113, 114, 195, 196, 199, 200, 204, 205, 307, 307, 324, 324, 351, 351, 369, 369, 373, 373, 462, 463], "q = (0, 1/2, 0)": [19, 19, 20, 20, 33, 33, 42, 42, 44, 44, 57, 57, 64, 64, 67, 67, 75, 75, 77, 77, 84, 84, 85, 85, 94, 94, 103, 103, 132, 132, 198, 198, 201, 201, 212, 212, 306, 306, 346, 346, 355, 355, 371, 371, 374, 374, 468, 468], "q = (1/2, 0, 1/2)": [22, 22, 44, 44, 50, 50, 51, 51, 55, 55, 63, 63, 69, 69, 70, 70, 75, 75, 77, 77, 81, 81, 95, 95, 104, 104, 108, 108, 108, 108, 198, 198, 202, 202, 204, 204, 308, 308, 324, 324, 349, 349, 370, 370, 373, 373, 462, 462], "q = (1/2, 1/2, 0)": [24, 24, 32, 32, 37, 37, 48, 48, 54, 54, 60, 60, 62, 62, 66, 66, 73, 73, 74, 74, 86, 86, 91, 91, 95, 95, 106, 106, 115, 115, 196, 196, 208, 208, 211, 211, 307, 307, 345, 345, 355, 355, 372, 372, 374, 374, 468, 468], "q = (0, 1/2, 1/2)": [26, 26, 37, 37, 40, 40, 47, 47, 59, 59, 64, 64, 66, 66, 72, 72, 80, 80, 81, 81, 81, 81, 91, 91, 100, 100, 104, 104, 114, 114, 196, 196, 199, 199, 205, 205, 307, 307, 324, 324, 351, 351, 369, 369, 373, 373, 463, 463], "q = (1/2, 1/2, 1/2)": [26, 26, 42, 42, 50, 50, 53, 53, 53, 53, 63, 63, 66, 66, 70, 70, 75, 75, 77, 77, 86, 86, 91, 91, 105, 105, 107, 107, 109, 109, 198, 198, 202, 202, 204, 204, 308, 308, 324, 324, 349, 349, 370, 370, 373, 373, 462, 462], "q = (1/2, 0, 0)": [28, 28, 30, 30, 35, 35, 51, 51, 55, 55, 59, 59, 63, 63, 64, 64, 74, 74, 74, 74, 82, 82, 90, 90, 94, 94, 110, 110, 115, 115, 196, 196, 208, 208, 211, 211, 307, 307, 345, 345, 355, 355, 372, 372, 374, 374, 468, 468]}, "dispersion_cm-1": {"(ζ, 0, 0)": {"ζ = 0": [0, 0, 0, 27, 33, 34, 37, 41, 44, 48, 58, 59, 63, 65, 67, 68, 71, 72, 75, 81, 85, 86, 86, 87, 91, 100, 104, 120, 120, 121, 197, 198, 201, 204, 211, 211, 306, 306, 346, 347, 355, 356, 371, 371, 374, 374, 468, 468], "ζ = 1/4*": [16, 19, 29, 31, 35, 37, 41, 44, 49, 50, 58, 59, 63, 64, 65, 67, 72, 73, 75, 78, 84, 85, 86, 91, 93, 97, 105, 116, 118, 119, 197, 197, 205, 206, 211, 211, 306, 306, 346, 346, 355, 355, 372, 372, 374, 374, 468, 468], "ζ = 1/2": [28, 28, 30, 30, 35, 35, 51, 51, 55, 55, 59, 59, 63, 63, 64, 64, 74, 74, 74, 74, 82, 82, 90, 90, 94, 94, 110, 110, 115, 115, 196, 196, 208, 208, 211, 211, 307, 307, 345, 345, 355, 355, 372, 372, 374, 374, 468, 468]}, "(0, ζ, 0)": {"ζ = 0": [0, 0, 0, 27, 33, 34, 41, 42, 44, 48, 58, 60, 63, 65, 67, 68, 71, 72, 75, 81, 84, 85, 86, 88, 91, 100, 102, 104, 120, 139, 197, 198, 201, 201, 211, 213, 306, 306, 346, 347, 355, 356, 371, 371, 374, 374, 468, 468], "ζ = 1/4*": [10, 10, 18, 25, 30, 34, 41, 42, 45, 46, 56, 61, 63, 63, 65, 68, 74, 74, 75, 80, 84, 85, 85, 88, 91, 97, 102, 104, 125, 137, 198, 198, 201, 201, 211, 213, 306, 306, 346, 347, 355, 356, 371, 371, 374, 374, 468, 468], "ζ = 1/2": [19, 19, 20, 20, 33, 33, 42, 42, 44, 44, 57, 57, 64, 64, 67, 67, 75, 75, 77, 77, 84, 84, 85, 85, 94, 94, 103, 103, 132, 132, 198, 198, 201, 201, 212, 212, 306, 306, 346, 346, 355, 355, 371, 371, 374, 374, 468, 468]}, "(0, 0, ζ)": {"ζ = 0": [0, 0, 0, 27, 33, 34, 37, 41, 42, 48, 58, 59, 63, 65, 67, 71, 71, 74, 75, 81, 84, 85, 86, 87, 91, 100, 102, 104, 120, 120, 198, 200, 201, 201, 211, 211, 306, 306, 346, 347, 355, 356, 371, 371, 374, 374, 468, 468], "ζ = 1/4*": [18, 21, 30, 32, 32, 42, 43, 48, 55, 59, 64, 65, 65, 66, 69, 70, 76, 79, 81, 82, 83, 83, 85, 88, 89, 97, 100, 102, 114, 118, 198, 198, 198, 200, 208, 208, 306, 306, 335, 335, 354, 354, 370, 370, 373, 373, 465, 466], "ζ = 1/2": [17, 25, 36, 36, 40, 43, 46, 48, 62, 62, 63, 65, 65, 67, 67, 71, 81, 81, 81, 83, 84, 85, 87, 88, 99, 100, 104, 106, 113, 114, 195, 196, 199, 200, 204, 205, 307, 307, 324, 324, 351, 351, 369, 369, 373, 373, 462, 463]}}, "density_of_states": {"bin_width_cm-1": 25, "percent_of_modes": [2, 14, 20, 17, 9, 0, 0, 5, 7, 0, 0, 0, 5, 4, 12, 0, 0, 0, 4]}, "mean_frequency_cm-1": 160, "mean_frequency_by_element_cm-1": {"Rb": 65, "Au": 76, "Si": 253}, "debye_temperature_of_the_mean_frequency_K": 308, "widest_gap_cm-1": 93, "branch_groups": [{"branches": 30, "range_cm-1": [0, 139], "kinetic_energy_percent": {"Rb": 60, "Si": 22, "Au": 18}}, {"branches": 6, "range_cm-1": [195, 213], "kinetic_energy_percent": {"Si": 92}}, {"branches": 2, "range_cm-1": [306, 308], "kinetic_energy_percent": {"Si": 100}}, {"branches": 4, "range_cm-1": [324, 356], "kinetic_energy_percent": {"Si": 98}}, {"branches": 4, "range_cm-1": [369, 374], "kinetic_energy_percent": {"Si": 100}}, {"branches": 2, "range_cm-1": [462, 468], "kinetic_energy_percent": {"Si": 100}}], "zero_point_energy_meV_per_atom": 29.8, "vibrational_free_energy_meV_per_atom": {"50 K": 28, "100 K": 21, "200 K": -6, "298 K": -43, "600 K": -200, "1000 K": -467}, "vibrational_entropy_J_per_K_mol_atoms": {"50 K": 8.7, "100 K": 18.6, "200 K": 31.9, "298 K": 40.8, "600 K": 57.6, "1000 K": 70.2}, "isochoric_heat_capacity_J_per_K_mol_atoms": {"50 K": 11.5, "100 K": 16.8, "200 K": 21.5, "298 K": 23.1, "600 K": 24.4, "1000 K": 24.8}, "isochoric_specific_heat_at_298_K_J_per_g_K": 0.327, "mean_on_site_force_constant_N_per_m": {"Rb": 24, "Au": 98, "Si": 132}, "rms_displacement_along_one_axis_at_298_K_Å": {"Rb": 0.191, "Au": 0.129, "Si": 0.138}, "rms_displacement_along_one_axis_at_0_K_Å": {"Rb": 0.06, "Au": 0.04, "Si": 0.06}, "rms_displacement_by_axis_at_298_K_Å": {"Rb": {"a": 0.178, "b": 0.218, "c": 0.175}, "Au": {"a": 0.144, "b": 0.139, "c": 0.098}, "Si": {"a": 0.152, "b": 0.15, "c": 0.11}}}, "structure": {"origin_choice": 2, "cell": {"a": 6.947, "b": 12.429, "c": 5.93}, "sites": [["Rb", "2a", 0.25, 0.25, 0.0691], ["Rb", "4e", 0.25, 0.0189, 0.6602], ["Au", "2b", 0.25, 0.75, 0.8066], ["Si", "4e", 0.25, 0.6468, 0.1723], ["Si", "4f", 0.5671, 0.25, 0.5623]], "relaxed_in": "r²SCAN", "starting_structure": "a calculated one, made by putting other elements into a structure from the Materials Project or the Crystallography Open Database and relaxing it with the learned potential PET-OMat"}, "ground_state": {"method": "r²SCAN", "program": "dft", "energy_above_hull_meV_per_atom": 0, "magnetic_order": "none"}, "notes_on_the_results": {"notes": ["The optical frequencies at Γ are without the shift of the longitudinal modes, which takes none above the highest.", "The zone's boundary is listed only where a wave doubles the cell. The softest mode there has 97% of its kinetic energy on Rb. Rb moves furthest."]}, "run_times": {"this_property": ["r²SCAN single point (16 atoms, 64 k-points): 31 s on 4 vCPUs (Intel Xeon).", "r²SCAN single point, 66 runs: from 9 s (16 atoms, 64 k-points) to 96 s (32 atoms, 32 k-points) on 16 vCPUs, summing to 31 min.", "r²SCAN DFPT permittivity and Born charges with their ground state (16 atoms, 48 k-points, 168-point k-mesh for the density and further k-points of its own for the field's response): 1.8 min on 16 vCPUs (AMD EPYC).", "phonopy, phonon spectrum and thermal properties from given force constants (16 atoms): 3 s on 4 vCPUs (AMD EPYC).", "phonopy, phonon density of states from given force constants (16 atoms): 2 s on 4 vCPUs (AMD EPYC).", "phonopy, phonon dispersion from given force constants (16 atoms): 2 s on 4 vCPUs (AMD EPYC).", "Together these used 8.7 vCPU-hours."]}}